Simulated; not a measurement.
{"series": "Adatoms on Ta(100)", "what_changes": "the adatom", "about": "These values are gathered from the members' own records, and the series may have further members that aren't given here. A pair of members is compared in the methods that have both. The methods disagree on it if two put it in opposite orders, each by more than any stated margin, and it's otherwise too close to tell if one is within that margin. Signs are counted likewise. A percentage is null where the mean size is within the margin. Agreement between methods doesn't show that they're right.", "quantities": [{"quantity": "barrier for hopping, in the easiest direction, in eV", "methods_and_checks": ["Plane-wave PAW in the DFT code. Sites and paths were searched on a learned potential that was corrected to each member's first method, and were converged in every semilocal one, while any hybrid's values are single points. A barrier for hopping is the highest saddle on the lowest route that was found from the adatom's lowest site to a copy of it, less that site's energy. On flat faces, mostly of metals, r²SCAN+rVV10's barriers have a median error of 26% against 87 measurements, which misses our mark of 20%."], "members": [{"member": "B", "r²SCAN+rVV10": 2.193, "PBEsol": 2.136, "RPBE": 2.01}, {"member": "C", "r²SCAN+rVV10": 1.981, "PBEsol": 2.007, "RPBE": 1.81}, {"member": "N", "r²SCAN+rVV10": 1.547, "PBEsol": 1.584, "RPBE": 1.319}, {"member": "O", "r²SCAN+rVV10": 0.405, "PBEsol": 0.347, "RPBE": 0.273}, {"member": "Na", "r²SCAN+rVV10": 0.129, "PBEsol": 0.143, "RPBE": 0.134}, {"member": "Mg", "r²SCAN+rVV10": 0.506, "PBEsol": 0.475, "RPBE": 0.412}, {"member": "Al", "r²SCAN+rVV10": 1.439, "PBEsol": 1.352, "RPBE": 1.27}, {"member": "Si", "r²SCAN+rVV10": 2.459, "PBEsol": 2.349, "RPBE": 2.212}, {"member": "S", "r²SCAN+rVV10": 1.472, "PBEsol": 1.491, "RPBE": 1.158}, {"member": "Cl", "r²SCAN+rVV10": 0.221, "PBEsol": 0.248, "RPBE": 0.121}, {"member": "Ti", "r²SCAN+rVV10": 0.723, "PBEsol": 0.496, "RPBE": 0.591}, {"member": "V", "note": "Its own record lists a doubt.", "r²SCAN+rVV10": 0.829, "PBEsol": 0.725, "RPBE": 0.782}, {"member": "Cr", "note": "Its own record lists a doubt.", "r²SCAN+rVV10": 1.005, "PBEsol": 1.009, "RPBE": 0.968}, {"member": "Mn", "note": "Its own record lists a doubt.", "r²SCAN+rVV10": 1.099, "PBEsol": 1.238, "RPBE": 1.072}, {"member": "Fe", "note": "Its own record lists a doubt.", "r²SCAN+rVV10": 1.269, "PBEsol": 1.255, "RPBE": 1.229}, {"member": "Co", "r²SCAN+rVV10": 1.206, "PBEsol": 1.301, "RPBE": 1.297}, {"member": "Ni", "r²SCAN+rVV10": 1.304, "PBEsol": 1.3, "RPBE": 1.113}, {"member": "Cu", "r²SCAN+rVV10": 0.747, "PBEsol": 0.752, "RPBE": 0.534}, {"member": "Zn", "r²SCAN+rVV10": 0.742, "PBEsol": 0.666, "RPBE": 0.431}, {"member": "Ga", "r²SCAN+rVV10": 1.376, "PBEsol": 1.279, "RPBE": 1.093}, {"member": "Ge", "r²SCAN+rVV10": 2.188, "PBEsol": 2.074, "RPBE": 1.885}, {"member": "Y", "r²SCAN+rVV10": 0.368, "PBEsol": 0.366, "RPBE": 0.413}, {"member": "Zr", "note": "Its own record lists a doubt.", "r²SCAN+rVV10": 0.532, "PBEsol": 0.41, "RPBE": 0.462}, {"member": "Nb", "r²SCAN+rVV10": 0.693, "PBEsol": 0.84, "RPBE": 0.827}, {"member": "Mo", "r²SCAN+rVV10": 1.319, "PBEsol": 1.402, "RPBE": 1.381}, {"member": "Ru", "r²SCAN+rVV10": 1.869, "PBEsol": 1.863, "RPBE": 1.869}, {"member": "Rh", "r²SCAN+rVV10": 1.921, "PBEsol": 1.861, "RPBE": 1.85}, {"member": "Pd", "r²SCAN+rVV10": 1.211, "PBEsol": 1.219, "RPBE": 0.995}, {"member": "Ag", "r²SCAN+rVV10": 0.534, "PBEsol": 0.555, "RPBE": 0.372}, {"member": "In", "r²SCAN+rVV10": 0.95, "PBEsol": 0.895, "RPBE": 0.715}, {"member": "Sn", "r²SCAN+rVV10": 1.751, "PBEsol": 1.658, "RPBE": 1.481}, {"member": "Sb", "r²SCAN+rVV10": 2.051, "PBEsol": 2.005, "RPBE": 1.756}, {"member": "Hf", "r²SCAN+rVV10": 0.497, "PBEsol": 0.531, "RPBE": 0.578}, {"member": "W", "r²SCAN+rVV10": 1.5, "PBEsol": 1.585, "RPBE": 1.555}, {"member": "Re", "r²SCAN+rVV10": 1.861, "PBEsol": 1.905, "RPBE": 1.883}, {"member": "Os", "note": "Its own record lists a doubt.", "r²SCAN+rVV10": 2.011, "PBEsol": 2.001, "RPBE": 2.021}, {"member": "Ir", "r²SCAN+rVV10": 2.072, "PBEsol": 2.006, "RPBE": 2.042}, {"member": "Pt", "r²SCAN+rVV10": 1.455, "PBEsol": 1.442, "RPBE": 1.171}, {"member": "Au", "r²SCAN+rVV10": 0.612, "PBEsol": 0.637, "RPBE": 0.405}, {"member": "Pb", "r²SCAN+rVV10": 1.388, "PBEsol": 1.321, "RPBE": 1.132}, {"member": "Bi", "r²SCAN+rVV10": 1.766, "PBEsol": 1.725, "RPBE": 1.483}], "agreement": {"margin": 0.02, "all methods": {"on_each_member's_sign": {"agree": 41, "disagree": 0}, "on_each_pair's_order": {"agree": 734, "disagree": 61, "too_close_to_tell": 25}}, "PBEsol against r²SCAN+rVV10": {"on_each_member's_sign": {"agree": 41, "disagree": 0}, "on_each_pair's_order": {"agree": 778, "disagree": 17, "too_close_to_tell": 25}, "mean_difference": -0.0182, "mean_absolute_difference_as_percent_of_the_mean_size": 4.6, "mean_absolute_difference_in_changes_between_members_as_percent_of_their_mean_size": 11.4}, "RPBE against r²SCAN+rVV10": {"on_each_member's_sign": {"agree": 41, "disagree": 0}, "on_each_pair's_order": {"agree": 743, "disagree": 52, "too_close_to_tell": 25}, "mean_difference": -0.124, "mean_absolute_difference_as_percent_of_the_mean_size": 11.9, "mean_absolute_difference_in_changes_between_members_as_percent_of_their_mean_size": 21.1}}}, {"quantity": "adsorption energy, in eV", "methods_and_checks": ["Plane-wave PAW in the DFT code. Sites and paths were searched on a learned potential that was corrected to each member's first method, and were converged in every semilocal one, while any hybrid's values are single points. An adsorption energy is from the clean slab and the free atom, and is negative where the atom binds. Against 26 measured adsorption energies of metal atoms, nearly all on metals, r²SCAN+rVV10's median error is 26% (0.53 eV; always guessing the measured median gives 15%), and it binds too strongly in 21. That misses our mark of 10%."], "members": [{"member": "B", "r²SCAN+rVV10": -7.598, "PBEsol": -7.834, "RPBE": -6.997}, {"member": "C", "r²SCAN+rVV10": -9.578, "PBEsol": -10.042, "RPBE": -8.983}, {"member": "N", "r²SCAN+rVV10": -8.358, "PBEsol": -8.883, "RPBE": -7.806}, {"member": "O", "r²SCAN+rVV10": -7.899, "PBEsol": -8.197, "RPBE": -7.272}, {"member": "Na", "r²SCAN+rVV10": -1.723, "PBEsol": -1.684, "RPBE": -1.436}, {"member": "Mg", "r²SCAN+rVV10": -1.886, "PBEsol": -1.779, "RPBE": -1.32}, {"member": "Al", "r²SCAN+rVV10": -4.537, "PBEsol": -4.477, "RPBE": -3.817}, {"member": "Si", "r²SCAN+rVV10": -7.036, "PBEsol": -7.037, "RPBE": -6.226}, {"member": "S", "r²SCAN+rVV10": -7.535, "PBEsol": -7.621, "RPBE": -6.602}, {"member": "Cl", "r²SCAN+rVV10": -4.864, "PBEsol": -4.831, "RPBE": -4.259}, {"member": "Ti", "r²SCAN+rVV10": -4.562, "PBEsol": -5.361, "RPBE": -4.386}, {"member": "V", "note": "Its own record lists a doubt.", "r²SCAN+rVV10": -4.405, "PBEsol": -5.3, "RPBE": -4.264}, {"member": "Cr", "note": "Its own record lists a doubt.", "r²SCAN+rVV10": -3.045, "PBEsol": -4.082, "RPBE": -2.935}, {"member": "Mn", "note": "Its own record lists a doubt.", "r²SCAN+rVV10": -3.351, "PBEsol": -4.5, "RPBE": -3.169}, {"member": "Fe", "note": "Its own record lists a doubt.", "r²SCAN+rVV10": -4.73, "PBEsol": -5.843, "RPBE": -4.465}, {"member": "Co", "r²SCAN+rVV10": -5.033, "PBEsol": -6.159, "RPBE": -4.77}, {"member": "Ni", "r²SCAN+rVV10": -5.166, "PBEsol": -5.884, "RPBE": -4.707}, {"member": "Cu", "r²SCAN+rVV10": -4.004, "PBEsol": -3.992, "RPBE": -3.141}, {"member": "Zn", "r²SCAN+rVV10": -1.948, "PBEsol": -1.807, "RPBE": -1.048}, {"member": "Ga", "r²SCAN+rVV10": -4.298, "PBEsol": -4.223, "RPBE": -3.342}, {"member": "Ge", "r²SCAN+rVV10": -6.411, "PBEsol": -6.361, "RPBE": -5.415}, {"member": "Y", "r²SCAN+rVV10": -4.303, "PBEsol": -4.576, "RPBE": -3.671}, {"member": "Zr", "note": "Its own record lists a doubt.", "r²SCAN+rVV10": -5.55, "PBEsol": -6.323, "RPBE": -5.186}, {"member": "Nb", "r²SCAN+rVV10": -6.094, "PBEsol": -7.111, "RPBE": -5.846}, {"member": "Mo", "r²SCAN+rVV10": -5.683, "PBEsol": -6.86, "RPBE": -5.508}, {"member": "Ru", "r²SCAN+rVV10": -7.724, "PBEsol": -8.703, "RPBE": -7.146}, {"member": "Rh", "r²SCAN+rVV10": -7.33, "PBEsol": -8.11, "RPBE": -6.658}, {"member": "Pd", "r²SCAN+rVV10": -5.696, "PBEsol": -5.695, "RPBE": -4.558}, {"member": "Ag", "r²SCAN+rVV10": -3.282, "PBEsol": -3.276, "RPBE": -2.439}, {"member": "In", "r²SCAN+rVV10": -3.503, "PBEsol": -3.452, "RPBE": -2.581}, {"member": "Sn", "r²SCAN+rVV10": -5.389, "PBEsol": -5.344, "RPBE": -4.417}, {"member": "Sb", "r²SCAN+rVV10": -5.792, "PBEsol": -5.832, "RPBE": -4.885}, {"member": "Hf", "r²SCAN+rVV10": -5.897, "PBEsol": -6.346, "RPBE": -5.146}, {"member": "W", "r²SCAN+rVV10": -7.321, "PBEsol": -8.252, "RPBE": -6.867}, {"member": "Re", "r²SCAN+rVV10": -7.958, "PBEsol": -8.749, "RPBE": -7.195}, {"member": "Os", "note": "Its own record lists a doubt.", "r²SCAN+rVV10": -9.15, "PBEsol": -9.956, "RPBE": -8.352}, {"member": "Ir", "r²SCAN+rVV10": -9.084, "PBEsol": -9.744, "RPBE": -8.188}, {"member": "Pt", "r²SCAN+rVV10": -7.949, "PBEsol": -8.129, "RPBE": -6.831}, {"member": "Au", "r²SCAN+rVV10": -4.775, "PBEsol": -4.688, "RPBE": -3.686}, {"member": "Pb", "r²SCAN+rVV10": -4.64, "PBEsol": -4.681, "RPBE": -3.738}, {"member": "Bi", "r²SCAN+rVV10": -5.061, "PBEsol": -5.2, "RPBE": -4.262}], "agreement": {"margin": 0.02, "all methods": {"on_each_member's_sign": {"agree": 41, "disagree": 0}, "on_each_pair's_order": {"agree": 755, "disagree": 55, "too_close_to_tell": 10}}, "PBEsol against r²SCAN+rVV10": {"on_each_member's_sign": {"agree": 41, "disagree": 0}, "on_each_pair's_order": {"agree": 765, "disagree": 46, "too_close_to_tell": 9}, "mean_difference": -0.409, "mean_absolute_difference_as_percent_of_the_mean_size": 7.9, "mean_absolute_difference_in_changes_between_members_as_percent_of_their_mean_size": 22.2}, "RPBE against r²SCAN+rVV10": {"on_each_member's_sign": {"agree": 41, "disagree": 0}, "on_each_pair's_order": {"agree": 771, "disagree": 41, "too_close_to_tell": 8}, "mean_difference": 0.649, "mean_absolute_difference_as_percent_of_the_mean_size": 11.6, "mean_absolute_difference_in_changes_between_members_as_percent_of_their_mean_size": 14.8}}}, {"quantity": "barrier for exchange with a surface atom, in eV", "methods_and_checks": ["Plane-wave PAW in the DFT code. Sites and paths were searched on a learned potential that was corrected to each member's first method, and were converged in every semilocal one, while any hybrid's values are single points. In an exchange the adatom takes a surface atom's place, and that atom becomes the adatom. On flat faces, mostly of metals, r²SCAN+rVV10's barriers have a median error of 26% against 87 measurements, which misses our mark of 20%."], "members": [{"member": "Al", "r²SCAN+rVV10": 1.921, "PBEsol": 1.772, "RPBE": 1.701}, {"member": "Si", "r²SCAN+rVV10": 2.583, "PBEsol": 2.416, "RPBE": 2.344}, {"member": "Ni", "r²SCAN+rVV10": 1.843, "PBEsol": 1.766, "RPBE": 1.788}, {"member": "Ga", "r²SCAN+rVV10": 1.933, "PBEsol": 1.808, "RPBE": 1.721}, {"member": "Ge", "r²SCAN+rVV10": 2.526, "PBEsol": 2.373, "RPBE": 2.28}, {"member": "Ru", "r²SCAN+rVV10": 2.303, "PBEsol": 2.207, "RPBE": 2.223}, {"member": "Rh", "r²SCAN+rVV10": 2.21, "PBEsol": 2.109, "RPBE": 2.151}, {"member": "Sn", "r²SCAN+rVV10": 2.257, "PBEsol": 2.104, "RPBE": 2.025}, {"member": "W", "r²SCAN+rVV10": 2.092, "PBEsol": 2.039, "RPBE": 2.029}, {"member": "Re", "r²SCAN+rVV10": 2.297, "PBEsol": 2.217, "RPBE": 2.225}, {"member": "Os", "note": "Its own record lists a doubt.", "r²SCAN+rVV10": 2.212, "PBEsol": 2.141, "RPBE": 2.155}, {"member": "Ir", "r²SCAN+rVV10": 2.033, "PBEsol": 1.961, "RPBE": 2.023}, {"member": "Pt", "r²SCAN+rVV10": 2.015, "PBEsol": 1.903, "RPBE": 1.987}], "agreement": {"margin": 0.02, "all methods": {"on_each_member's_sign": {"agree": 13, "disagree": 0}, "on_each_pair's_order": {"agree": 67, "disagree": 4, "too_close_to_tell": 7}}, "PBEsol against r²SCAN+rVV10": {"on_each_member's_sign": {"agree": 13, "disagree": 0}, "on_each_pair's_order": {"agree": 71, "disagree": 1, "too_close_to_tell": 6}, "mean_difference": -0.108, "mean_absolute_difference_as_percent_of_the_mean_size": 5.0, "mean_absolute_difference_in_changes_between_members_as_percent_of_their_mean_size": 16.8}, "RPBE against r²SCAN+rVV10": {"on_each_member's_sign": {"agree": 13, "disagree": 0}, "on_each_pair's_order": {"agree": 67, "disagree": 4, "too_close_to_tell": 7}, "mean_difference": -0.121, "mean_absolute_difference_as_percent_of_the_mean_size": 5.6, "mean_absolute_difference_in_changes_between_members_as_percent_of_their_mean_size": 38.5}}}]}